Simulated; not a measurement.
{"formula": "LaPd5Ge2", "space_group": "Immm", "property": "Bader charges", "method": {"name": "r²SCAN, with Bader's analysis of the density", "program": "our DFT code", "known_error": "In our tests on over 100 crystals, our DFT code's and VASP's mean charges of an element differed by 0.01 e in the median, and by about 0.3 e at most, in perchlorates, where our DFT code's match a calculation with all the electrons."}, "notes": ["Sites are numbered by element in the order of the structure's list, and are given only where an element's atoms differ by 0.05 e or more.", "A Bader charge is not an oxidation state: in a salt it's usually smaller, and in an alloy it also counts how the atoms share the space.", "Our own script averages the atoms' charges, and gives any maximum of the density on a bond between two like atoms of a non-metal or metalloid to those atoms.", "Electrons between the atoms, as in an electride, count as an atom's unless the density has a maximum there."], "structure": {"cell": {"a": 3.995, "b": 7.178, "c": 9.877}, "sites": [["La", "2a", 0, 0, 0], ["Pd", "2d", 0.5, 0, 0.5], ["Pd", "8l", 0, 0.1932, 0.3521], ["Ge", "4j", 0.5, 0, 0.254]], "relaxed_in": "r²SCAN", "starting_structure": "a calculated one from the Alexandria database"}, "values": {"mean_charges_e": {"La": 1.63, "Pd": -0.4, "Ge": 0.2}, "charges_of_unlike_sites_e": {"Pd1": -0.32, "Pd2": -0.43}, "mean_basin_volumes_Å3": {"La": 21.6, "Pd": 18.1, "Ge": 14.7}}, "ground_state": {"method": "r²SCAN", "program": "our DFT code", "energy_above_hull_meV_per_atom": 29, "magnetic_order": "none"}, "run_times": {"this_property": ["Our DFT code, r²SCAN single point with Bader charges (8 atoms, 640 k-points): 34 s on 4 vCPUs (AMD EPYC)."]}}